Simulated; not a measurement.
{"formula": "SrLaCuTeS2", "space_group": "Cmcm", "property": "large polarons", "method": {"name": "r²SCAN+rVV10, by Fröhlich's model and Feynman's solution of it, from the band masses, the Born charges and the vibrations at Γ, with the response to a field in r²SCAN", "program": "dft", "known_error": "In our tests on six simple semiconductors and halides, the electrons' coupling lay within 20% of the value that follows from measurements in five (listed by Devreese, arXiv:cond-mat/0004497) and was half of it in CuCl (whose measured phonon we took from memory), and holes, edges of d or f bands and compounds of Pb, Bi or Po weren't tested."}, "notes": ["Spin–orbit coupling is left out. Where an edge is made of the levels of Te, other than s levels, it can change that carrier's mass severalfold, and the other values change with the mass.", "Masses are in electron masses, at the polar phonons' energy from each band edge, and α is the Fröhlich coupling. The model leaves out short-range forces, which can trap a carrier whatever its α.", "Here k is in the reciprocal vectors of the cell that is given.", "The remaining notes are on the crystal's structure and ground state.", "r²SCAN+rVV10 puts Cu's and Ag's filled d levels too high, so such a compound's gap is typically 0.6 to 1.1 eV too narrow, and can close."], "caution": "Some of these results are doubtful; see the notes after them.", "values": {"electron_frohlich_coupling": 1.97, "electron_polaron_binding_meV": 54, "electron_polaron_mass_m_e": 1.3, "hole_frohlich_coupling": 2.08, "hole_polaron_binding_meV": 57, "hole_polaron_mass_m_e": 1.3, "mean_longitudinal_polar_phonon_meV": 27}, "structure": {"cell": {"a": 4.138, "b": 13.833, "c": 11.564}, "sites": [["Sr", "4c", 0, 0.2147, 0.25], ["La", "4a", 0, 0, 0], ["Cu", "4c", 0, 0.5202, 0.25], ["Te", "4c", 0, 0.9012, 0.25], ["S", "8f", 0, 0.3767, 0.5912]], "relaxed_in": "r²SCAN+rVV10", "starting_structure": "a calculated one from the Open Quantum Materials Database"}, "ground_state": {"method": "r²SCAN+rVV10", "program": "dft", "energy_above_hull_meV_per_atom": 80, "magnetic_order": "none"}, "notes_on_the_results": {"notes": ["ε∞ is 6.06 and ε₀ is 12.8, and 1/ε∞ − 1/ε₀, as a mean over directions, is 0.0869. The longitudinal polar modes that screen most lie between 17 and 35 meV.", "Electrons, at the zone-boundary point k = (0, 1, 0): the conductivity mass is 0.83, and α uses ⟨√m⟩² = 0.96. Summed over the polar modes, α is 1.97, and with a mean phonon of 27 meV the length √(ħ/2mω) is 12.1 Å. The polaron is bound by 54.2 meV, and its mass is 1.3. With the band's anisotropy, the coupling is taken to add to the polaron's mass as α = 2.34 would in a round band. By direction and band, the masses run from about 0.42 to 2.6 or more, so one mass stands for them only roughly.", "Holes, at the zone-boundary point k = (0, 1, 0): the conductivity mass is 0.68, and α uses ⟨√m⟩² = 1.1. Summed over the polar modes, α is 2.08, and with a mean phonon of 27 meV the length √(ħ/2mω) is 11.6 Å. The polaron is bound by 57.1 meV, and its mass is 1.3. With the band's anisotropy, the coupling is taken to add to the polaron's mass as α = 3.22 would in a round band. By direction and band, the masses run from about 0.25 to 6.7 or more, so one mass stands for them only roughly. At 0.45 Å⁻¹ from this edge the band is still within 0.03 eV of it, where even the heaviest fitted mass would put it 0.12 eV away. So the band is flatter along that way than the model takes it to be, or has another valley there, and these carriers' values are rough.", "With so narrow a calculated gap, ε∞ and a light band's mass can be far off, and the polarons' values with them."]}, "run_times": {"this_property": ["r²SCAN+rVV10 finite-difference Γ-point phonons with their ground state (12 atoms, 80 k-points): 1.8 min on 16 vCPUs (Intel Xeon).", "r²SCAN DFPT permittivity and Born charges with their ground state (12 atoms, 80 k-points, 240-point k-mesh for the density and further k-points of its own for the field's response): 3.4 min on 16 vCPUs (Intel Xeon).", "r²SCAN+rVV10 single point with band energies (12 atoms, 40 k-points, bands at 56 k-points): 16 s on 16 vCPUs (Intel Xeon).", "Together these used 87 vCPU-minutes."]}}